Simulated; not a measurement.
{"formula": "C16H6O8Pb2", "space_group": "C2/m", "property": "point defect", "of": {"defect": "S on O's site", "site": ["O", "8j", 0.2047, 0.1908, 0.7917]}, "method": {"name": "r²SCAN+rVV10 supercell at one k-point, searched from several starting structures in PBEsol, relaxed in VASP, given its energies by single points in our DFT code, corrected for its size, and set against HSE06's band edges", "program": "VASP 6.6.1 for the supercells' structures, with our DFT code for their energies, our DFT code for the band edges and the permittivity, and pydefect 0.10.1 for the correction", "known_error": "This sort of defect wasn't checked systematically, but donors' levels deeper than 0.1 eV were 0.4 eV from measured ones on average, and anion vacancies' 0.6 eV, and localised holes were up to 0.8 eV too deep; formation energies were 0.5 eV off for Schottky and Frenkel pairs, nearly all in halides, and a like calculation of neutral oxygen vacancies was 0.8 eV off. All those tests but the oxygen vacancies' had VASP's energies for the supercells, and not our DFT code's. The cells weren't relaxed again in our DFT code, which would usually change the energies only slightly. A capture's relaxation and emission peak are more sensitive to that."}, "notes": ["Charges from +2 to −2 were calculated, in a supercell of 96 atoms whose images lie 9.5 Å apart. There, at one mean-value k-point, away from Γ, VASP relaxed 16 defect structures with PBEsol, and then, with r²SCAN+rVV10, the best at each charge that the defect held. A relaxation stops, often at its first step in the second functional, once it is predicted to gain under 4 meV more in the first or 8 meV in the second, and that gain is counted. One that runs out of steps may have up to 50 meV left. The size correction (after Kumagai and Oba) uses a static permittivity of 5.8 to 9.5 by axis. Of two sites it is on the one that is lowest at a charge of 0, by 0.39 eV in PBEsol. Its other charges were started only there, and on another site its levels may differ.", "The remaining notes are on the crystal's structure and ground state.", "The gap in r²SCAN+rVV10 is typically 20 to 30% too narrow, by our tests."], "caution": "Some of these results are doubtful; see the notes after them.", "values": {"host_band_gap_eV": 3.25, "stable_charges": [1, 0, -1], "transition_levels": [{"charges": "+1/0", "above_valence_band_eV": 0.34, "below_conduction_band_eV": 2.91, "kind": "hole localised at the defect"}, {"charges": "0/-1", "above_valence_band_eV": 2.92, "below_conduction_band_eV": 0.33}], "formation_energy_with_fermi_level_at_valence_band_top_eV": {"+1": 0.91, "0": 1.25, "-1": 4.17, "-2": 8.39}, "formation_energy_with_fermi_level_in_mid_gap_eV": 1.25, "growth_for_these_energies": {"chemical_potentials_from_elements_at_0_K_eV": {"S": -0.82, "O": -2.38}, "in_equilibrium_with": ["the phases into which the crystal would decompose, in its place", "elemental C", "solid H₂O from the Materials Project", "solid PbCO₃ from the Materials Project", "solid Pb₃(CO₃)₂(OH)₂ from our own calculations", "solid PbS from the Materials Project"]}, "unpaired_electrons": {"+1": 1, "0": 0, "-1": 1}, "capture_of_a_carrier": {"charge_before": 1, "captures": "electron", "zero_phonon_line_eV": 2.91, "relaxation_energy_eV": 0.81, "mean_phonon_energy_meV": 68, "huang_rhys_factor": null, "classical_barrier_to_nonradiative_capture_eV": 1.37, "emission_peak_if_radiative_eV": 2.1, "emission_width_at_300_K_eV": 0.59}}, "structure": {"cell": {"a": 9.13, "b": 18.686, "c": 4.608, "beta": 117.89}, "sites": [["Pb", "4g", 0, 0.2254, 0], ["H", "4i", 0.113, 0, 0.396], ["H", "8j", 0.0911, 0.3847, 0.7246], ["C", "4i", 0.1986, 0, 0.6556], ["C", "4i", 0.4344, 0, 0.3263], ["C", "8j", 0.1305, 0.4361, 0.8449], ["C", "8j", 0.1889, 0.1323, 0.6407], ["C", "8j", 0.2466, 0.4358, 0.1757], ["O", "8j", 0.1202, 0.1274, 0.3308], ["O", "8j", 0.2047, 0.1908, 0.7917]], "relaxed_in": "r²SCAN+rVV10", "starting_structure": "a measured one from the Crystallography Open Database"}, "ground_state": {"method": "r²SCAN+rVV10", "program": "our DFT code", "energy_above_hull_meV_per_atom": 172, "magnetic_order": "none"}, "notes_on_the_results": {"notes": ["Aligned by the mean electrostatic potential, HSE06's valence-band top lies 0.25 eV below r²SCAN+rVV10's, and its conduction-band bottom 0.36 eV above r²SCAN+rVV10's, whose gap is 2.64 eV with the supercell's settings. These values leave out spin–orbit coupling, which hardly changes the ground state's gap. Unless it is said below, a deep level stays put while those edges move, so its depth changes by that edge's shift.", "The formation energies and levels are from single points in our DFT code with r²SCAN+rVV10, at the same k-point, on the structures that VASP relaxed: the perfect cell's and the defect's at charges of 0, −1 and −2, and also as the trapped hole distorts it. The elements' energies are our DFT code's too, as the chemical potentials are. The structures, the spins, the orbitals that decide which states count and the relaxation that follows a capture are VASP's. So are r²SCAN's own gap and band edges above.", "At the level (+1/0) the hole is localised on and around one S (one with 1 C and 3 Pb neighbours). Its energy is taken from the orbital that it empties, in the distorted cell with that orbital filled, since r²SCAN would spread it out, and moves with the valence-band top from r²SCAN to HSE06.", "At a charge of 0, it has 1 C at 1.71 Å, where O had 1 C at 1.27 Å, and lies 0.4 Å off the site. At a charge of −1, with one unpaired electron and 60% of the atoms' spin on four C and one O, it has 1 C at 1.74 Å, where O had 1 C at 1.27 Å, and lies 0.4 Å off the site. At a charge of +1 the defect has the localised hole. 55% of its orbital is on one S, with 25% on one O nearby. The S's bond to C, of 1.71 Å, hardly changes, and its 3 bonds to Pb, of 2.86 to 3.10 Å, lengthen by between 0.07 and 0.19 Å. At one O, the angle between its two bonds opens from 112° to 124°.", "By these energies the crystal can't form from H₂ and O₂ at 1000 K and 1 bar (−0.71 eV for H and −1.10 eV for O), so, of the growths that its competing phases allow, the one that needs the least of those gases is taken, whether or not it is the best. These energies put the crystal 172 meV per atom above its competing phases of other formulas, so it is taken as level with them, which narrows the chemical potentials' range or fixes them.", "At a charge of +1 the defect can capture an electron from the conduction-band bottom, which frees 2.91 eV. The atoms then move, by 4.6 amu^½ Å in mass-weighted distance, and give 0.81 eV to phonons, so the emission peaks at 2.10 eV. Of that relaxation, 0.24 eV is the correction for the cell's size, mostly for the ions' polarisation beyond it. The motion and its forces are only those within the cell. By the forces that set off that motion, the phonons' mean energy is 68 meV, and so the Huang–Rhys factor is 12. That makes the band 0.55 eV wide at half its height in the cold, and 0.59 eV at 300 K. The two states' parabolas cross 1.4 eV up, which is the classical barrier to capture without light. Any error in HSE06's gap passes into these energies. Stiff modes rule the phonons' mean energy, and far softer ones the atoms' motion, so that Huang–Rhys factor can't be trusted. In our tests in GaN, this method's emission peaks were 0.15 to 0.9 eV too low.", "No growth is in equilibrium with so unstable a crystal. Its own atoms' chemical potentials are on average 0.17 eV higher than those that are used, and one element's may be many times that, which would shift the formation energies, but not the levels. The supercell's shape and volume were held, and the strain around this S reaches its images, so the formation energies may be too high or too low.", "At a charge of −2, where it isn't stable, the last carriers may be the band's own, which only so small a cell holds near the defect. The level (0/−1) lies inside r²SCAN's own conduction band, and would leave the gap if it moved with that edge to HSE06's. An electron that might trap itself beside it wasn't sought. Only the nearest neighbours are listed, so longer bonds may be left out. In such a compound of Pb, HSE06's gap may be too wide as well as too narrow, and the levels' depths err with it. The edges' error also passes into the formation energies of charged states, and of those with a shallow or localised carrier."]}, "run_times": {"this_property": ["Our DFT code, r²SCAN single point (32 atoms, 36 k-points): 16 s on 4 vCPUs (AMD EPYC).", "Our DFT code, r²SCAN single point (32 atoms, 120 k-points): 10 s on 16 vCPUs (AMD EPYC).", "Our DFT code, r²SCAN single point with band energies, 3 runs (32 atoms, 36 k-points): from 9 s (bands at 33 k-points) to 14 s (bands at 99 k-points) on 16 vCPUs (AMD EPYC), summing to 32 s.", "Our DFT code, HSE06 single point with band energies (32 atoms, 36 k-points, bands at 1 k-point): 2.1 min on 16 vCPUs (AMD EPYC).", "Our DFT code, r²SCAN single point with band energies (32 atoms, 63 k-points, bands at 4 k-points): 6 s on 16 vCPUs (AMD EPYC).", "Our DFT code, r²SCAN DFPT Γ-point phonons, permittivity and Born charges with their ground state (32 atoms, 54 k-points, further k-points of its own for the field's response): 73 s on 16 vCPUs (AMD EPYC).", "pydefect, finite-size charge corrections, 22 runs: 2 to 12 s each on 4 vCPUs, summing to 99 s.", "Our DFT code, r²SCAN+rVV10 single point, 5 runs (96 atoms, 1 k-point): from 53 s (charged cell) to 88 s (spin-polarised, charged cell) on 4 vCPUs (Intel Xeon), summing to 5.4 min.", "Our DFT code, r²SCAN+rVV10 single point with band energies, 2 runs (32 atoms, 63 k-points): 62 s (bands at 13 k-points) and 65 s (bands at 4 k-points) on 4 vCPUs (Intel Xeon).", "Its runs, timed or not, include those on the perfect crystal, and any on an element, but not those behind its hull of competing phases."]}}